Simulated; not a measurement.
{"step": "Si2H6* + I* → SiH3SiH2* + HI*", "face": "Mo₅Si₃(110)", "about": "Part of a network of reactions for the thermal atomic layer deposition of Mo5Si3 on itself. The slab was cut from the crystal at rev-vdW-DF2's lattice (a = 9.661, c = 4.905 Å), and is 6.8 Å thick, with its lowest 39% of atoms held and Si outermost. In rev-vdW-DF2 it had the lowest surface energy of 18 endings of 3 low-index faces that aren't polar, each in its smallest cell, at chemical potentials midway between those of the film's equilibria with its two neighbouring solids. In rev-vdW-DF2's tests of this slab with Cl, CO and an adatom, a finer k-mesh than the energies' moved an energy of adsorption by up to 0.01 eV (0.7%), a wider cell (where the site was the same) by 0.010 eV (0.5%), and more held layers by 0.11 eV (5.8%), where the percentages are of those energies' mean size.", "method": "Plane-wave PAW DFT in our DFT code. rev-vdW-DF2 made the structures and vibrations, from starts that learned potentials proposed, and r²SCAN+rVV10, optB88-vdW and RPBE are single points on those structures. optB88-vdW is close kin to rev-vdW-DF2, so their agreement shows little, and RPBE has no dispersion, so it binds large fragments too weakly. A star marks what is adsorbed. Each fragment is alone in its cell on a clean face, where a film that grows is crowded and rough. Energies are electronic, with no zero-point energy unless they say so. The slab is Mo30Si24, with its lowest 21 atoms held, in a cell of 1.01 nm² by 25 Å, with a dipole correction. Its k-mesh is 2×2 shifted for structures and 3×3 for energies, which are extrapolated from a Gaussian smearing of 0.2 eV. Each energy had a search for lower electronic states. rev-vdW-DF2's also tested for a magnet, and the other methods have spin only where it found one. Wavenumbers are with the slab held still, so by the reduced mass the stretch of a bond to one of its atoms is too low, by up to about half where that atom is much the lighter. Reactants and products are each at their lowest found, and apart, from runs that aren't among those timed here. For a metal complex that any cycle doses, a whole silane, H2, O2, O3 and N2O, that is only among the forms in which it lands from the gas. Atoms count as bonded within 1.22 times the sum of their covalent radii plus 0.1 Å, and hollows of different stacking aren't told apart.", "search": "The learned potential PET-MAD began 36 scans and 80 guesses with the bonds half made, and refined the lowest, which it also tried at 24 other places. Another learned potential climbed from 32 copies of the lowest tops. DFT tried 2 of the lowest paths, and a lower one may exist. Moves between sites and conformers are taken to be faster than the step. One calculator jumped between all these structures, which is the likely cause of any warning on its trajectory's energy.", "known_errors": ["Against 15 barriers of small molecules on Ru, Rh, Ir and NiAl, derived from measurements (three are those of functionals that match molecular beams, one of them RPBE), the mean absolute error was 0.41 eV (46% of the mean size) in rev-vdW-DF2, 0.50 (55%) in r²SCAN+rVV10, 0.35 (39%) in optB88-vdW and 0.16 (18%) in RPBE. On average rev-vdW-DF2 put the 7 from the gas 0.56 eV (77%) too low, the 5 splittings on the surface 0.29 eV (31%) too low and the 3 recombinations 0.28 eV (22%) too high. In rev-vdW-DF2, 29 differences between them of over 0.2 eV (0.87 on average) were 58% off, and 86% had the right sign. So rev-vdW-DF2 missed our pass mark (0.2 eV and 25%, with differences under 50% off and 85% right in sign). RPBE met it. Trends between faces are barely tested. No measured case had a halogen, a precursor or a large ligand, or was on Mo or a silicide.", "A random 162 steps were searched again on PET-MAD alone, about three times as hard and from another seed. In rev-vdW-DF2 its top was over 0.1 eV lower (about 14% of a typical barrier) in 24, and that much higher in 11. Only 10 of the lower ones were converged saddles that lead to the products, and those were at most 0.5 eV lower.", "As a test of the program alone, VASP made r²SCAN+rVV10 single points on the same structures for 1099 steps of smaller fragments without spin. Its barriers differed from our DFT code's by a mean 0.004 eV (0.6% of their mean size), and by at most 0.03."], "outcome": "On the lowest proposed path DFT couldn't converge this step's saddle, so the barrier is only an estimate, which may be too high or too low. The top is no stationary point: DFT relaxed it with its reacting coordinates held where PET-MAD's path was highest, and with springs on any other bond within the adsorbate that was about to part. ", "in_rev-vdW-DF2": {"apart": {"I*": "I to 2 Mo", "HI*": "I to 2 Mo", "SiH3SiH2*": "Si to 1 Mo and 1 Si; Si to 2 Mo; H to 1 Mo"}, "at_the_top": {"bonds_to_the_slab_Å": {"Si1–Mo(s)": [2.49, 2.74], "H2–Si(s)": [1.81], "H4–Mo(s)": [1.87]}, "own_bonds_Å": {"Si1–H3": 1.51, "Si1–H4": 1.63, "Si1–Si5": 2.35, "Si5–H6": 1.49, "Si5–H7": 1.5, "Si5–H8": 1.49, "H2–I9": 1.84}, "bader_charge_e": -0.46, "bader_charges_e": {"Si1": 0.99, "H2": -0.12, "H3": -0.64, "H4": -0.57, "Si5": 1.97, "H6": -0.64, "H7": -0.65, "H8": -0.64, "I9": -0.17}, "work_function_eV": {"clean": 4.92, "with_it": 5.13}, "d_band_centre_of_the_bonded_atoms_when_clean_eV": -0.32, "largest_move_of_a_slab_atom_Å": 0.21, "wavenumbers_cm-1": "78i 19 51 54 72 91 113 185 267 338 378 432 475 489 576 658 721 732 831 904 912 1308 1502 2064 2126 2146 2155", "structure_Å": "Si1 0.00 0.00 1.34; H2 3.42 2.14 1.64; H3 -1.03 0.85 2.04; H4 -0.90 -1.33 1.06; Si5 1.48 -0.84 2.96; H6 0.78 -1.63 4.02; H7 2.51 -1.70 2.29; H8 2.16 0.34 3.58; I9 3.07 3.49 2.83; Mo(s) 0.91 0.63 -0.89; Mo(s) -0.97 -1.42 -0.80; Si(s) 3.23 1.25 0.08"}}, "notes": ["Si2H6* has no energy, as it relaxed to SiH3SiH2* + H*."], "run_times": ["a search for a fragment's poses with the learned potential PET-MAD (62 atoms): 416 s on 16 vCPUs (Intel Xeon).", "a search for a step's saddles with the learned potential PET-MAD (63 atoms): 2,568 s on 16 vCPUs (AMD EPYC).", "rev-vdW-DF2 search for a saddle and its ends in our DFT code, with the learned potential PET-MAD choosing the steps (63 atoms): 2,247 s on 16 vCPUs (Intel Xeon).", "rev-vdW-DF2 relaxation of a slab in our DFT code (54 atoms): 20 s on 16 vCPUs (AMD EPYC).", "rev-vdW-DF2 single point on a slab in our DFT code, with a search for lower electronic states, 3 runs (54 to 63 atoms): 17 to 155 s each on 16 vCPUs (AMD EPYC, Intel Xeon).", "r²SCAN+rVV10 single point on a slab in our DFT code, with a search for lower electronic states, 2 runs (54 to 63 atoms): 51 to 243 s each on 16 vCPUs (AMD EPYC, Intel Xeon).", "optB88-vdW single point on a slab in our DFT code, with a search for lower electronic states, 2 runs (54 to 63 atoms): 32 to 41 s each on 16 vCPUs (AMD EPYC, Intel Xeon).", "RPBE single point on a slab in our DFT code, with a search for lower electronic states, 2 runs (54 to 63 atoms): 23 to 41 s each on 16 vCPUs (AMD EPYC, Intel Xeon).", "searches for saddles and their ends with a learned potential, and not DFT (63 atoms): 43 s on one shared H100.", "rev-vdW-DF2 force constants of an adsorbate by finite differences in our DFT code, 2 runs (63 atoms): 239 to 736 s each on 16 vCPUs (AMD EPYC, Intel Xeon)."]}